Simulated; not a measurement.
{"formula": "MnAgAu2", "space_group": "I-4m2", "property": "Bader charges", "method": {"name": "r²SCAN, with Bader's analysis of the density", "program": "our DFT code", "known_error": "In our tests on over 100 crystals, our DFT code's and VASP's mean charges of an element differed by 0.01 e in the median, and by about 0.3 e at most, in perchlorates, where our DFT code's match a calculation with all the electrons."}, "notes": ["A Bader charge is not an oxidation state: in a salt it's usually smaller, and in an alloy it also counts how the atoms share the space.", "Our own script averages the atoms' charges, and gives any maximum of the density on a bond between two like atoms of a non-metal or metalloid to those atoms.", "Electrons between the atoms, as in an electride, count as an atom's unless the density has a maximum there.", "The values leave out spin–orbit coupling.", "The remaining notes are on the crystal's structure and ground state.", "A non-collinear magnetic order, of which none was calculated, may be lower.", "r²SCAN can give a metal moments that are too large, or that the real one lacks, and can choose the wrong order."], "caution": "The crystal's structure or ground state is in some doubt; see the notes after the results.", "structure": {"cell": {"a": 4.04, "c": 8.292}, "sites": [["Mn", "2a", 0, 0, 0], ["Ag", "2c", 0, 0.5, 0.25], ["Au", "2b", 0, 0, 0.5], ["Au", "2d", 0, 0.5, 0.75]], "relaxed_in": "r²SCAN", "starting_structure": "a calculated one from the Alexandria database"}, "values": {"mean_charges_e": {"Mn": 1.01, "Ag": 0.04, "Au": -0.52}, "mean_basin_volumes_Å3": {"Mn": 11.6, "Ag": 16.2, "Au": 19.9}}, "ground_state": {"method": "r²SCAN", "program": "our DFT code", "energy_above_hull_meV_per_atom": 48, "magnetic_order": "antiferromagnetic"}, "notes_on_the_results": {"notes": ["The remaining notes are on the crystal's structure and ground state.", "In its magnetic order, a distortion strains the crystal by up to 0.3%, which is averaged out in the structure that is given."]}, "run_times": {"this_property": ["Our DFT code, r²SCAN single point with Bader charges (16 atoms, 1,152 k-points, spin-polarised): 10 min on 16 vCPUs (Intel Xeon)."]}}